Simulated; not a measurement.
{"formula": "Ta2Cr3Co", "space_group": "R-3m", "property": "magnetic ordering temperature, exchange couplings and magnons", "method": {"name": "r²SCAN linear response, with a classical Monte Carlo", "program": "The DFT code and UppASD 6.0.2"}, "notes": ["The spins are turned slightly, with all the electrons free to relax, and the energy is mapped on E = −Σ J e·e over pairs of unit vectors, so a positive J favours parallel spins.", "The model leaves out anisotropy, which can hold a collinear order against a small gain.", "The Curie–Weiss temperature is much rougher than an ordering temperature, and can have the wrong sign where couplings compete.", "A coupling's neighbours are the number of such pairs that an atom of its first site has, on average.", "The values leave out spin–orbit coupling.", "The remaining notes are on the crystal's structure and ground state.", "r²SCAN puts the magnetic metals Cr, Fe and Co too low in energy beside many of their compounds, so one that has been made can seem unstable, most of all where that element is among its competing phases.", "r²SCAN can give a metal moments that are too large, or that the real one lacks, and can choose the wrong order."], "caution": "Some of these results are doubtful; see the notes after them.", "structure": {"cell": {"a": 4.808, "c": 12.128}, "sites": [["Ta", "6c", 0, 0, 0.3762], ["Cr", "9d", 0.5, 0, 0.5], ["Co", "3a", 0, 0, 0]], "relaxed_in": "r²SCAN", "starting_structure": "a calculated one from the Alexandria database"}, "values": {"curie_temperature_K": null, "mean_field_temperature_K": null, "curie_weiss_temperature_K": 518, "model_keeps_the_order": false, "magnon_bandwidth_meV": null, "mean_spins_with_what_they_induce_μB": {"Cr": 0.5, "Co": 1.91}, "chief_couplings": [{"pair": "Cr–Cr", "distance_Å": 2.4, "neighbours": 4, "J_meV": -13.0}, {"pair": "Cr–Cr", "distance_Å": 4.16, "neighbours": 4, "J_meV": -1.5}, {"pair": "Cr–Cr", "distance_Å": 4.9, "neighbours": 2, "J_meV": 3.9}, {"pair": "Cr–Cr", "distance_Å": 4.9, "neighbours": 4, "J_meV": -0.6}, {"pair": "Cr–Co", "distance_Å": 2.45, "neighbours": 2, "J_meV": 35.0}, {"pair": "Cr–Co", "distance_Å": 4.19, "neighbours": 4, "J_meV": 2.2}, {"pair": "Cr–Co", "distance_Å": 5.4, "neighbours": 4, "J_meV": -1.3}, {"pair": "Co–Co", "distance_Å": 4.81, "neighbours": 6, "J_meV": 1.9}, {"pair": "Co–Co", "distance_Å": 4.9, "neighbours": 6, "J_meV": 9.4}]}, "ground_state": {"method": "r²SCAN", "program": "dft", "energy_above_hull_meV_per_atom": 112, "magnetic_order": "ferromagnetic"}, "notes_on_the_results": {"notes": ["In this calculation it is a metal.", "All of one atom's couplings add up to: Cr +29.1, Co +281 meV. The model fades them out between 12 and 24 Å, and each sum is of the faded ones, though the chief couplings are given whole.", "Cooled in UppASD, the model ends in a spiral or canted state, 0.44 meV per spin below this order. That gain is 0.9% of the cooled state's energy. In that state the Cr–Cr pairs at 2.40 Å that are parallel in this order have a mean cosine of +0.76, and the Cr–Co pairs at 2.45 Å that are parallel in this order have a mean cosine of +0.91.", "In a classical Monte Carlo (UppASD) the cooled state orders at 287 K, against 554 K in mean field. Since that state isn't the collinear order that was calculated, neither of its temperatures is given as a value. Couplings from small turns may not hold so far from the calculated order, so they suggest only that turning some spins would lower it. Pairs with the small moments of Cr carry 88% of the couplings. Such moments change their size as they turn, which the model leaves out, so the temperatures are rough.", "The response is on a k-mesh of 1,000 points, with a smearing of 0.1 eV.", "A metal's distant couplings converge slowly. In our test on 142 metals of up to 16 atoms, by the force theorem, a k-mesh 1.5 times as fine, with the couplings faded out by 36 Å, changed the mean-field temperature by a median 1%. It changed those stiffnesses and magnon speeds that we would give as values by a median 3%, and one in ten by over 14%, and it reversed the order's stability against small turns in 9 of the metals."]}, "run_times": {"this_property": ["r²SCAN single point (6 atoms, 6×6×6 k-mesh, spin-polarised, light settings): 10 s on 4 vCPUs (AMD EPYC).", "r²SCAN single point with exchange couplings (6 atoms, 10×10×10 k-mesh, spin-polarised): 14 min on 8 vCPUs (Intel Xeon).", "UppASD, classical Heisenberg Monte Carlo temperature scan with the model's ground state (4 spins and 5,656 couplings per cell, supercells of some thousands of spins): 14 min on 4 vCPUs (AMD EPYC).", "Together these used 2.8 vCPU-hours."]}}